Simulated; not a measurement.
{"formula": "CdGeP2", "space_group": "I-42d", "property": "relaxed structure and ground state", "method": {"name": "vdW-DF-cx", "program": "VASP 6.6.1", "in_general": "The crystal is relaxed with density functional theory in VASP, a plane-wave PAW code, using vdW-DF-cx, a nonlocal van der Waals functional, with spin. DFT starts from a learned potential's guess (PET-MAD or PET-OMat) where that lies near the starting structure, and from the starting structure too where the guess goes far. A few collinear magnetic orders are tried wherever a moment survives, and the relaxation keeps the starting symmetry unless such an order lowers it. All this is at 0 K, for perfectly ordered crystals, without zero-point energy, spin–orbit coupling or a Hubbard U. VASP gives the energies, forces and stresses, and our own optimiser moves the atoms and the cell, with the stress corrected for the finite cutoff."}, "values": {"volume_Å3_per_atom": 22.28, "density_g_per_cm3": 4.6, "formation_energy_eV_per_atom": -0.08, "band_gap_eV": 0.8, "least_direct_gap_eV": 0.8, "magnetic_order": "none"}, "structure": {"cell": {"a": 5.738, "c": 10.829}, "sites": [["Cd", "4a", 0, 0, 0], ["Ge", "4b", 0, 0, 0.5], ["P", "8d", 0.2804, 0.25, 0.125]], "relaxed_in": "vdW-DF-cx", "starting_structure": "a measured one from the Crystallography Open Database", "before_relaxation": {"space_group": "I-42d", "cell": {"a": 5.738, "c": 10.765}, "sites": [["Cd", "4a", 0, 0, 0], ["Ge", "4b", 0, 0, 0.5], ["P", "8d", 0.2839, 0.25, 0.125]]}}, "measured": ["Measured at an unlisted temperature: a = 5.738 Å and c = 10.765 Å (Zeitschrift für Kristallographie 155, 319, 1981; COD 8103559). The relaxed volume is 0.6% larger. In the measured cell, the relaxed fractional coordinates put every atom within 0.02 Å of its measured place."], "notes_on_the_results": {"notes": ["Relaxed CdGeP₂: space group I-42d, 8 atoms in the primitive cell, 22.28 Å³ per atom, 4.60 g/cm³", "Neighbours: Cd has 4 P at 2.55 Å [CdP₄ tetrahedron, angles 106 to 116°]. Ge has 4 P at 2.34 Å [GeP₄ tetrahedron]. P has 2 Ge at 2.34 Å and 2 Cd at 2.55 Å. The shortest Cd–Cd distance is 3.94 Å, Cd–Ge 3.94 Å and Ge–Ge 3.94 Å.", "Formation energy: −0.080 eV per atom, from hcp Cd (space group P6_3/mmc), Ge (space group Fd-3m) and black P (space group Cmce; measured enthalpies start from red P or else from white P, which lies higher).", "Magnetism: no moments survive from a start with parallel spins.", "Band gap (vdW-DF-cx): 0.80 eV, direct, at Γ."]}, "run_times": {"this_calculation": ["VASP, vdW-DF-cx single point, 3 runs (8 atoms): from 40 s (32 k-points, spin-polarised, light settings) to 51 s (128 k-points) on 16 vCPUs (AMD EPYC), summing to 2.2 min.", "The learned potential PET-OMat, finite-difference Hessian to precondition DFT's relaxation (8 atoms): 9 s on 4 vCPUs (AMD EPYC).", "VASP, vdW-DF-cx relaxation (8 atoms, 75 k-points, 3 steps): 69 s on 16 vCPUs (Intel Xeon).", "VASP, vdW-DF-cx single point with band energies (8 atoms, 147 k-points, bands at 93 k-points): 97 s on 16 vCPUs (AMD EPYC).", "Together these used 80 vCPU-minutes."]}}